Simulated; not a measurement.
{"formula": "SrGe(PO4)2", "space_group": "C2/m", "property": "Seebeck coefficient against doping and temperature", "of": {"carriers": "electrons"}, "method": {"name": "Boltzmann equation at a constant relaxation time, on HSE06's bands with spin–orbit coupling, as our own script fitted them to its levels and r²SCAN's", "program": "The DFT code and BoltzTraP2 26.3.1"}, "notes": ["BoltzTraP2 interpolated the bands from 302 k-points that symmetry leaves distinct, and misses further points near the edges by about 1 meV.", "Each mass is that of one parabolic band with as many electrons and the same conductivity or Seebeck coefficient.", "The values without an axis are for grains of all orientations side by side. In so low a symmetry the axes are the conductivity's principal ones, which are found anew at each doping and temperature.", "While one sign of carrier conducts, the coefficient depends on how the relaxation time changes with energy, and not on its length. The second set of values has scattering in proportion to the density of states, which in doped crystals missed measurements by more, nearly always falling short, and sometimes had the wrong sign.", "Doping only moves the Fermi level in the static crystal's bands, which is crude at 10²¹ per cm³. Phonon drag and polarons are left out, and whether the crystal can be so doped or so heated isn't calculated.", "The remaining notes are on the crystal's structure and ground state.", "A measured crystal that otherwise matches it is reported with a distortion to a lower symmetry, which the calculated one lacks.", "The gap in r²SCAN is typically 20 to 30% too narrow, by our tests."], "caution": "Some of these results are doubtful; see the notes after them.", "structure": {"cell": {"a": 7.851, "b": 5.091, "c": 7.35, "beta": 94.3}, "sites": [["Sr", "2a", 0, 0, 0], ["Ge", "2c", 0, 0, 0.5], ["P", "4i", 0.368, 0, 0.7067], ["O", "4i", 0.2318, 0, 0.5476], ["O", "4i", 0.3088, 0, 0.8971], ["O", "8j", 0.0183, 0.252, 0.3131]], "relaxed_in": "r²SCAN", "starting_structure": "a calculated one from the Materials Project"}, "values": {"net_doping_per_cm3": [1e+18, 1e+19, 1e+20, 1e+21], "seebeck_coefficient_microvolt_per_K": {"300 K": [-433, -241, -92, -50], "600 K": [-548, -353, -183, -90], "900 K": [-635, -438, -255, -120]}, "seebeck_coefficient_with_scattering_by_density_of_states_microvolt_per_K": {"300 K": [-377, -189, -41, 11], "600 K": [-466, -270, -90, -7], "900 K": [-529, -332, -145, -38]}, "seebeck_coefficient_by_axis_microvolt_per_K": {"best conducting": {"300 K": [-436, -244, -98, -68], "600 K": [-565, -370, -204, -116], "900 K": [-666, -469, -287, -147]}, "second": {"300 K": [-431, -238, -87, -20], "600 K": [-533, -337, -162, -38], "900 K": [-598, -401, -214, -56]}, "third": {"300 K": [-429, -236, -85, -16], "600 K": [-530, -334, -158, -33], "900 K": [-594, -396, -209, -50]}}, "conductivity_over_relaxation_time_1e18_per_ohm_m_s": {"300 K": [0.045, 0.45, 4.1, 26], "600 K": [0.04, 0.39, 3.6, 24], "900 K": [0.033, 0.32, 3.0, 22]}, "conductivity_over_relaxation_time_by_axis_1e18_per_ohm_m_s": {"best conducting": {"300 K": [0.063, 0.62, 6.0, 50], "600 K": [0.059, 0.59, 5.7, 49], "900 K": [0.054, 0.54, 5.3, 48]}, "second": {"300 K": [0.039, 0.38, 3.4, 16], "600 K": [0.033, 0.32, 2.8, 13], "900 K": [0.024, 0.23, 2.1, 11]}, "third": {"300 K": [0.033, 0.33, 2.9, 12], "600 K": [0.027, 0.27, 2.4, 10], "900 K": [0.02, 0.19, 1.7, 8.4]}}, "fermi_level_above_the_conduction_band_bottom_eV": {"300 K": [-0.06, 0.0, 0.11, 0.32], "600 K": [-0.19, -0.07, 0.08, 0.29], "900 K": [-0.36, -0.18, 0.02, 0.27]}, "conductivity_mass_in_electron_masses": {"300 K": [0.63, 0.63, 0.69, 1.1], "600 K": [0.71, 0.72, 0.78, 1.2], "900 K": [0.87, 0.87, 0.93, 1.3]}, "seebeck_mass_in_electron_masses": {"300 K": [0.62, 0.63, 0.7, 1.7], "600 K": [0.76, 0.77, 0.89, 1.6], "900 K": [1.0, 1.0, 1.1, 1.5]}, "highest_power_factor_over_relaxation_time_1e10_W_per_m_K2_s": {"300 K": 6.5, "600 K": 20, "900 K": 33}, "doping_at_that_power_factor_per_cm3": {"300 K": 1e+21, "600 K": 9e+20, "900 K": 8e+20}, "seebeck_coefficient_at_that_power_factor_microvolt_per_K": {"300 K": -50, "600 K": -94, "900 K": -130}, "with_a_coefficient_of_at_least_100_microvolt_per_K": {"highest_power_factor_over_relaxation_time_1e10_W_per_m_K2_s": {"300 K": 3.4, "600 K": 19}, "doping_at_that_power_factor_per_cm3": {"300 K": 8e+19, "600 K": 7e+20}, "seebeck_coefficient_at_that_power_factor_microvolt_per_K": {"300 K": -102, "600 K": -101}}, "gap_of_these_bands_eV": 6.46}, "ground_state": {"method": "r²SCAN", "program": "dft", "energy_above_hull_meV_per_atom": 0, "magnetic_order": "none"}, "notes_on_the_results": {"notes": ["The bands are r²SCAN's, corrected by a fit to HSE06's own levels at 57 k-points. Near the edges the fit misses a point that is left out of it by about 3 meV, on average.", "The bands have a gap of 6.46 eV, against a gap of 5.27 eV in r²SCAN with spin–orbit coupling.", "Within 0.3 eV of their bottom, the conduction bands have minima at Γ (one valley) and at the zone-boundary point k = (1, 0, 0) (one valley, 0.18 eV higher). Here k is in the reciprocal axes of the conventional cell. Valleys with a barrier of under 15 meV between them count as one.", "The highest power factor is sought among the dopings of 10¹⁷ to 10²¹ per cm³ that give the coefficient the carriers' own sign, and leave the Fermi level within 0.5 eV of the gap. At 300 K it is still rising at one of those limits. At 300 and 600 K its coefficient is under 100 μV/K in size, so the carriers' own conduction of heat would leave a poor thermoelectric."], "on_the_method": {"known_error": "In our only tests with gaps over 1 eV in r²SCAN, on three oxides and TiCoSb, whose gaps reach 2.2 eV, it fell short of all 14 measured coefficients, typically by a third."}}, "run_times": {"this_property": ["r²SCAN+SOC single point with band energies, 5 runs (12 atoms, 64 k-points): from 10 s (bands at 12 k-points) to 20 s (bands at 82 k-points) on 16 vCPUs (AMD EPYC), summing to 81 s.", "Gaussian-process model of a hybrid's correction to the bands, 3 runs: 1 to 2 s each on 4 vCPUs (AMD EPYC), summing to 5 s.", "HSE06+SOC single point with band energies, 2 runs (12 atoms, 30 k-points, light settings): 64 s (bands at 20 k-points) and 71 s (bands at 25 k-points) on 16 vCPUs (AMD EPYC).", "BoltzTraP2, band interpolation and Boltzmann transport (12 atoms, 7 bands, 302 irreducible k-points): 7 s on 4 vCPUs (AMD EPYC).", "BoltzTraP2, band interpolation and search for valleys (12 atoms, 7 bands, 302 irreducible k-points): 4 s on 4 vCPUs (AMD EPYC).", "Together these used 59 vCPU-minutes."]}}